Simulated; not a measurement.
{"formula": "Sc3Al5", "space_group": "Cmcm", "property": "optical response and colour of a metal", "method": {"name": "r²SCAN", "program": "dft", "known_error": "In our tests on 21 metals, its reflectance near 633 nm missed the measured one by 4 percentage points in the median, but by 19 to 28 in copper, TiN and AuAl₂, and in an earlier test by 38 in VN."}, "notes": ["The spectrum is that of independent particles, without local fields or spin–orbit coupling. The free electrons' damping isn't calculated, but taken as 0.1 eV. The transitions between bands are smeared by 0.1 eV, and their lifetimes, which would smooth peaks and dips, are left out.", "A reflectance is a flat surface's at normal incidence, and the colour is that of its mirror reflection in daylight. They and ε are means over polarisations. The film is free-standing and has that mean ε, and the sunlight is AM1.5G. The sphere is far smaller than the wavelength, and a value for a range is a mean over photon energy.", "The lowest plasmon is taken as the first energy at which ε₁ rises through zero with an ε₂ under 2, or under 5 if that zero is sharp. The strongest peak of energy loss can lie far higher. Over 8 eV ε₁ often grazes zero, so the plasmon can be many eV wide, and another zero could have counted. Its energy hasn't been tested against measurement."], "values": {"unscreened_plasma_energy_of_free_electrons_eV": 3.59, "least_unscreened_plasma_energy_over_polarisations_eV": 3.23, "polarisation_of_plasmon_and_onset": "along c", "lowest_plasmon_eV": 14.73, "interband_onset_eV": null, "reflectance_percent": {"450 nm": 49, "550 nm": 54, "633 nm": 55, "650 nm": 55}, "permittivity_at_633_nm": {"ε1": -2.0, "ε2": 18}, "interband_ε2": {"0.5 eV": 84, "0.75 eV": 51, "1 eV": 34, "1.25 eV": 23, "1.5 eV": 20, "2 eV": 18, "3 eV": 12, "5 eV": 12}, "plasmonic_quality_−ε1/ε2_at_633_nm": 0.11, "colour_CIELAB": {"L*": 78, "a*": -1, "b*": 4, "C*": 4}, "sunlight_absorbed_by_an_opaque_piece_percent": 41, "daylight_through_a_10_nm_film_percent": 26, "width_of_hyperbolic_range_eV": 0.0, "absorption_of_a_small_sphere_in_water_um2_per_um3": {"400 to 700 nm": 18, "700 to 1350 nm": 6.0}, "mean_interband_ε2_from_800_to_2500_nm": 38}, "structure": {"cell": {"a": 8.936, "b": 7.184, "c": 9.32}, "sites": [["Sc", "4c", 0, 0.1165, 0.25], ["Sc", "8e", 0.2937, 0, 0], ["Al", "4c", 0, 0.5077, 0.25], ["Al", "8f", 0, 0.1932, 0.5499], ["Al", "8g", 0.2156, 0.7866, 0.25]], "relaxed_in": "r²SCAN", "starting_structure": "a calculated one from the Alexandria database"}, "ground_state": {"method": "r²SCAN", "program": "dft", "energy_above_hull_meV_per_atom": 53, "magnetic_order": "none"}, "notes_on_the_results": {"notes": ["The free electrons' plasma energy is 3.59 eV (3.6 along a, 3.2 along b and 3.9 along c). The plasmon is given for light polarised along c, where the crystal conducts best. That polarisation's ε₁ first rises through zero at 1.40 eV, but with an ε₂ of 20 that is too damped to count as a plasmon. The lowest zero that is sharp, or has little loss, is the plasmon at 14.73 eV.", "For light polarised along c, the ε₂ of the transitions between bands is already over 1 at 0.3 eV, the lowest energy that is looked at, so no onset is given. A clear window, in which it stays under 1 just above the plasmon, is looked for only where the plasmon lies under 5 eV.", "At 633 nm, depending on the polarisation, it reflects 55% along a, 56% along b and 53% along c, a contrast of 3 points.", "The absorption of a small sphere of it in water has no strong, clear peak between 0.5 and 5 eV, but rises to 44 μm² per μm³ by 5 eV. The sphere's plasmon needs ε₁ near −3.5 and a small ε₂.", "From 3.66 eV to 4.54 eV, ε₁ is negative for one polarisation and positive for another, and that is the widest of several such stretches. But to count as hyperbolic it has to be larger in size than ε₂ in both, and no such range is 0.05 eV wide. Within that stretch it comes nearest at 3.91 eV, where ε is 1.1 + 11i along a, 0.92 + 11i along b and −1.2 + 12i along c."]}, "run_times": {"this_property": ["r²SCAN single point with independent-particle optics (16 atoms, 216 k-points, 167 bands, k·p interpolation between the k-points): 51 s on 16 vCPUs (AMD EPYC)."]}}